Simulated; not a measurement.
{"subject": "Diffusion of one Si adatom on Si(111), with one H on each top Si atom", "series": ["Adatoms on Si(111), with one H on each top Si atom, in which the adatom changes"], "substrate": "The cell has H₁₈Si₅₄ and one adatom, in 11.53 × 11.53 Å at 120°, and is 25.5 Å high. The slab was cut from the bulk crystal, with 3 bilayers and an H-capped back. The lowest bilayer and its H are held. Its lattice constants are r²SCAN+rVV10's. The clean slab was relaxed in each semilocal method, also from one random shake, which found nothing lower by over 0.02 eV.", "method": {"r²SCAN+rVV10": "Plane-wave PAW in our DFT code, with a cutoff of 510 eV (the middle of a smooth one), 2 × 2 k-points centred on Γ, Gaussian smearing of 0.01 eV extrapolated to zero, and a dipole correction. Spin is collinear, with a free moment. Each site and saddle is converged to 0.03 eV/Å on DFT's own forces, and each saddle's DFT curvature along its path is negative or nearly zero, unless a doubt says otherwise. Forces had an SCF tolerance of 1e-6 eV an atom, which is looser than the default. Each energy had the default, and the program's search for lower electronic states.", "rev-vdW-DF2": "Converged in the same way in the same cell, with a cutoff of 510 eV. Its points began at r²SCAN+rVV10's, and it had no search of its own for other sites or paths.", "PBEsol": "Converged in the same way in the same cell, with a cutoff of 510 eV. Its points began at r²SCAN+rVV10's, and it had no search of its own for other sites or paths.", "HSE06+D3(BJ)": "Single points on r²SCAN+rVV10's structures, at 510 eV, with the search for lower electronic states. D3 has its published weights, under which its coefficients can jump along a path, so the barriers are HSE06's without it. Only each route's highest saddle was repeated.", "search": "The learned potential PET-MAD-S v1.6.0, corrected to this case's 79 r²SCAN+rVV10 points, proposed the structures. From 8 unlike places it found 4 sites and traced 17 paths between sites. Exchange with the surface's atoms isn't covered. Every energy here is DFT's, but which sites a saddle joins, and the stability of each point in other directions, rest on that corrected potential. Routes that stop at a minimum beneath the surface weren't sought.", "left_out": "The energies have no zero-point or thermal part, and no spin–orbit coupling. The cell is neutral, and the surface has no defects but those named."}, "known_errors": ["Against 87 measured barriers on flat faces, mostly of metals, r²SCAN+rVV10's median error is 26% (0.08 eV), more often too high than too low, which misses our mark of 20%. Between cases that share an adatom or a substrate and differ by over 0.1 eV, it has the right order in 169 of 186 pairs, with a mean error of 47% of the mean difference. The measurements have errors too, and those of different laboratories sometimes differ severalfold. Only 9 of them aren't on metals (Ge(001), Si(001), TiO2(110), graphene), and there the median error is 31% (0.09 eV), or 26% in PBEsol.", "Against 26 measured adsorption energies of metal atoms, nearly all on metals, r²SCAN+rVV10's median error is 26% (0.53 eV; always guessing the measured median gives 15%), and it binds too strongly in 21. That misses our mark of 10%.", "A harder search from other starts, begun on another potential, was made for 19 random cases of this sort (4 slower ones, on the less symmetric faces above all, had not ended, and may do worse). It changed 1 of 18 barriers by over 0.03 eV (+0.12 eV), and 3 more had a value in only one of the searches. Rearranged structures are only met by chance, and it met one over 0.1 eV below the usual search's lowest in 4 of those cases. In one its lowest site was 0.1 eV (3%) lower.", "Thicker or wider slabs of this sort weren't tried with an adatom."], "meanings": "An adsorption energy is from the clean slab and the free atom, and is negative where the atom binds. A barrier for hopping is the highest saddle on the lowest route that was found from the adatom's lowest site to a copy of it, less that site's energy. A structure counts as rearranged, and not as a site, if an atom of the slab has left its place, or if the adatom lies over 2 Å below where it would touch the slab from above (by covalent radii). Hydrogen isn't counted in that height, and at a site the hydrogens may have turned, and one may have left its atom, by up to 4.2 Å.", "doubts": ["Some of these results are doubtful; see the notes after them."], "energies_eV": {"barrier for hopping, in the easiest direction": {"r²SCAN+rVV10": 1.226, "rev-vdW-DF2": 1.182, "PBEsol": 0.961, "HSE06": 1.294}, "adsorption energy": {"r²SCAN+rVV10": -2.414, "rev-vdW-DF2": -2.456, "PBEsol": -2.791, "HSE06+D3(BJ)": -2.573}}, "agreement_between_methods": ["The barrier for hopping spans 0.333 eV among these 4 methods, or 29% of their mean size.", "The adsorption energy spans 0.377 eV among these 4 methods, or 15% of their mean size.", "They agree on the sign of each energy that more than one of them gives."], "second_code": "r²SCAN+rVV10 single points in VASP, on our DFT code's structures in that functional, at 600 eV and with its own PAW datasets, put the barrier for hopping in the easiest direction at 1.233 eV. That is +0.007 eV (+1%) from our DFT code's, and VASP's largest force on a free atom is 0.03 eV/Å.", "rates_per_second": {"about": "At 25, 100, 250 and 400 °C, for crossing one copy of that saddle from the site that its barrier counts from, by transition-state theory with no tunnelling or recrossing. The prefactors haven't been checked against measurements, and an error of 0.1 eV in a barrier changes a rate 49-fold at 25 °C and 5.6-fold at 400 °C.", "hopping, in the easiest direction": {"prefactor": "6.2e12, 7.8e12, 1.1e13, 1.4e13 (assumed to be kT/h, so these rates may be tenfold off or more)", "r²SCAN+rVV10": "1.2e-8, 2.1e-4, 1.7e1, 9.3e3", "rev-vdW-DF2": "6.5e-8, 8.4e-4, 4.5e1, 2.0e4", "PBEsol": "3.5e-4, 8.2e-1, 6.0e3, 9.0e5", "HSE06": "8.3e-10, 2.6e-5, 3.7e0, 2.9e3", "fastest_over_slowest": "4.3e5, 3.1e4, 1.6e3, 3.1e2"}}, "routes_in_r²SCAN+rVV10": {"barrier for hopping, in the easiest direction": "Routes of this height span the whole plane. On the corrected potential one of them has 2 moves, of 1.9 and 2.0 Å, and advances by (-1.9, 3.3) Å."}, "sites_and_saddles_in_r²SCAN+rVV10": {"lowest site": {"nearest_neighbours_A": "1 H at 1.53, 1 Si at 2.28, 1 Si at 2.69", "height_over_the_clean_slab's_outermost_atom_A": 0.37, "most_displaced_atom_of_the_slab": "H, by 1.99 Å, with its neighbours 1 Si at 1.53 Å", "adatom's_Bader_charge_e": 0.94, "adatom's_Hirshfeld_moment_muB": 0.0, "highest_filled_and_lowest_empty_level_at_the_sampled_k_points_from_the_vacuum_eV": {"r²SCAN+rVV10": [-5.04, -3.96], "HSE06+D3(BJ)": [-5.26, -3.72]}, "atoms_around_the_adatom_A": "Si 0.00 0.00 0.00; H -0.60 -1.40 -0.09; Si 1.25 -0.54 -1.83; Si -0.79 0.67 -2.48; H -2.96 -0.47 -0.35; H -0.82 3.07 -0.36; Si -2.77 -0.45 -1.83; Si -0.79 2.93 -1.85; H -0.76 -3.85 -0.37; Si 1.14 -2.70 -2.67; Si 3.06 0.68 -2.65"}, "saddle of the hop": {"energy_over_the_lowest_site_eV": 1.226, "nearest_neighbours_A": "1 H at 2.20, 1 H at 2.22, 1 Si at 2.39, 1 Si at 2.51, 1 Si at 2.52", "height_over_the_clean_slab's_outermost_atom_A": 0.06, "most_displaced_atom_of_the_slab": "H, by 0.34 Å", "adatom's_Hirshfeld_moment_muB": 0.0, "highest_filled_and_lowest_empty_level_at_the_sampled_k_points_from_the_vacuum_eV": {"r²SCAN+rVV10": [-4.3, -3.9], "HSE06+D3(BJ)": [-4.43, -3.69]}, "adatom's_rough_share_of_the_motion_along_the_path": 0.42, "atoms_around_the_adatom_A": "Si 0.00 0.00 0.00; H 1.14 -1.88 -0.07; H -1.06 1.94 -0.07; Si -1.04 -0.59 -2.07; Si 1.11 -1.62 -1.57; Si -0.85 1.78 -1.57; H 2.99 1.73 -0.06; H -3.09 -1.78 -0.04; Si 2.95 1.71 -1.55; Si -2.98 -1.72 -1.52; Si 2.98 -0.49 -2.35; Si 1.06 2.83 -2.35"}, "other site 1": {"energy_over_the_lowest_site_eV": 0.715, "nearest_neighbours_A": "1 Si at 2.22, 1 Si at 2.39, 1 Si at 2.63", "height_over_the_clean_slab's_outermost_atom_A": -0.61, "most_displaced_atom_of_the_slab": "H, by 2.04 Å, with its neighbours 1 Si at 1.50 Å", "adatom's_Hirshfeld_moment_muB": 0.0, "highest_filled_and_lowest_empty_level_at_the_sampled_k_points_from_the_vacuum_eV": {"r²SCAN+rVV10": [-4.91, -3.9]}, "atoms_around_the_adatom_A": "Si 0.00 0.00 0.00; Si 0.76 -2.07 -0.32; Si -1.75 -0.25 -1.61; Si 2.05 -0.41 -1.59; Si 1.94 1.85 -0.82; Si -1.96 1.97 -0.95; H -2.07 2.04 0.54; H 2.15 2.00 0.65; H 1.80 -2.60 0.61; Si 0.05 3.00 -1.63; H -3.68 -1.45 0.62; Si -3.64 -1.44 -0.87; Si 0.11 -3.82 -1.67"}}, "clean_surface": {"band_edges_on_a_Γ_centred_3x3_mesh_from_the_vacuum_eV": {"r²SCAN+rVV10": [-4.92, -3.63], "HSE06+D3(BJ)": [-5.15, -3.44]}, "the_same_at_the_k_points_of_the_adatom's_runs,_which_can_miss_the_edges": {"r²SCAN+rVV10": [-4.92, -3.63], "HSE06+D3(BJ)": [-5.15, -3.44]}}, "free_atom": {"moment_muB": {"r²SCAN+rVV10": 2.0, "rev-vdW-DF2": 2.0, "PBEsol": 2.0, "HSE06+D3(BJ)": 2.0}}, "notes_on_the_results": {"doubts": ["At the lowest site one Si–H bond has gone from 1.50 to 2.68 Å, with that H 1.53 Å from the adatom. So the adsorption energy includes a partial or whole reaction with the surface, and a hop may break and remake such bonds. Routes on which the atom carries that H away weren't counted, and may be far easier."]}, "run_times": ["r²SCAN+rVV10 relaxation of a clean slab in our DFT code (72 atoms): 49 s on 16 vCPUs (AMD EPYC).", "search for sites and paths on the learned potential PET-MAD-S v1.6.0 (73 atoms): 287 s on 8 vCPUs (AMD EPYC).", "r²SCAN+rVV10 single points that steer the search in our DFT code, 16 runs (73 atoms): 42 to 242 s each on 16 vCPUs (AMD EPYC, AMD EPYC 9755, Intel Xeon, Intel Xeon 6975P-C).", "search for sites and paths on the learned potential PET-MAD-S v1.6.0, corrected to the DFT points so far, 7 runs (73 atoms): 406 to 1,354 s each on 8 vCPUs (AMD EPYC, Intel Xeon).", "r²SCAN+rVV10 points that settle a minimum, and its search for lower states, in our DFT code, 2 runs (73 atoms): 144 to 340 s each on 16 vCPUs (AMD EPYC, Intel Xeon).", "r²SCAN+rVV10 points that settle a saddle, and its search for lower states, in our DFT code, 6 runs (73 atoms): 236 to 575 s each on 16 vCPUs (AMD EPYC 9755, Intel Xeon).", "r²SCAN+rVV10 single point of a clean slab, with the search for lower states, in our DFT code (72 atoms): 60 s on 16 vCPUs (AMD EPYC).", "r²SCAN+rVV10 states of a free atom in our DFT code (1 atoms): 153 s on 8 vCPUs (AMD EPYC).", "r²SCAN+rVV10 single point of a clean slab, for its band edges, in our DFT code (72 atoms): 6 s on one H200.", "rev-vdW-DF2 relaxation of a clean slab in our DFT code, 2 runs (72 atoms): 23 to 64 s each on 16 vCPUs (AMD EPYC).", "rev-vdW-DF2 single point of a clean slab, with the search for lower states, in our DFT code (72 atoms): 39 s on 16 vCPUs (AMD EPYC).", "rev-vdW-DF2 states of a free atom in our DFT code (1 atoms): 146 s on 8 vCPUs (AMD EPYC).", "rev-vdW-DF2 points that settle a minimum, and its search for lower states, in our DFT code (73 atoms): 189 s on 16 vCPUs (Intel Xeon).", "rev-vdW-DF2 points that settle a saddle, and its search for lower states, in our DFT code (73 atoms): 154 s on 16 vCPUs (AMD EPYC).", "PBEsol relaxation of a clean slab in our DFT code, 2 runs (72 atoms): 12 to 44 s each on 16 vCPUs (AMD EPYC).", "PBEsol single point of a clean slab, with the search for lower states, in our DFT code (72 atoms): 54 s on 16 vCPUs (AMD EPYC).", "PBEsol states of a free atom in our DFT code (1 atoms): 57 s on 8 vCPUs (AMD EPYC).", "PBEsol points that settle a minimum, and its search for lower states, in our DFT code (73 atoms): 67 s on 16 vCPUs (AMD EPYC).", "PBEsol points that settle a saddle, and its search for lower states, in our DFT code (73 atoms): 124 s on 16 vCPUs (AMD EPYC).", "HSE06+D3(BJ) single point of a clean slab, with the search for lower states, in our DFT code (72 atoms): 23 s on one H100.", "HSE06+D3(BJ) states of a free atom in our DFT code (1 atoms): 137 s on 8 vCPUs (AMD EPYC).", "HSE06+D3(BJ) single point of a clean slab, for its band edges, in our DFT code (72 atoms): 10 s on one H100.", "HSE06+D3(BJ) single points, with the search for lower states, in our DFT code (73 atoms): 27 s on one H100."]}